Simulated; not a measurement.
{"series": "recombinative desorption, as the reaction changes (crystal: Si; face: (001)-2×1; cover of the other sites: none; site: neighbouring atoms of two dimers in one row; a guest atom: with one As atom just under the site)", "what_changes": "the reaction", "about": "These values are gathered from the members' own records, and the series may have further members that aren't given here. A pair of members is compared in the methods that have both. The methods disagree on it if two put it in opposite orders, each by more than any stated margin, and it's otherwise too close to tell if one is within that margin. Signs are counted likewise. A percentage is null where the mean size is within the margin. Agreement between methods doesn't show that they're right.", "quantities": [{"quantity": "the largest rise on the whole way from the reactants to the products, any desorption included, in eV", "methods_and_checks": ["Plane-wave PAW DFT on slabs in the DFT code, with no zero-point terms. A learned potential proposed the structures, r²SCAN+rVV10 converged them, and any other method is a single point on those. This sort of step missed our check against measurements. Against 6 measured barriers to the desorption of H₂ from Si, Ge and diamond, and of HCl and HBr from Ge, with zero-point terms added and the lowest of our mechanisms for each, r²SCAN+rVV10 was off by 0.33 eV on average (15% of their mean size), and too high in 4. On the same structures the error was 0.34 eV (15%) in HSE06-D3(BJ), 0.43 eV (19%) in rev-vdW-DF2, 0.49 eV (21%) in RPBE. Of 8 differences over 0.3 eV between those cases, r²SCAN+rVV10 had the right sign in 8, and was off by 0.63 eV (39%) on average. Most of the references rest on desorption peaks with an assumed prefactor, and are uncertain by about 15%. The largest misses, on diamond, are each for one mechanism. RPBE has no dispersion term, so can put a state that dispersion binds, as it does a large adsorbed molecule, far too high. The methods' agreement is therefore also counted without it."], "members": [{"member": "Cl* + H* → HCl(g), at neighbouring atoms of two dimers in one row (Si–Cl and Si–H)", "note": "No saddle was found. The program warned of one of its states in HSE06-D3(BJ).", "r²SCAN+rVV10": 2.92, "HSE06-D3(BJ)": 2.89, "rev-vdW-DF2": 2.61, "RPBE": 2.28}, {"member": "H* + H* → H₂(g), at neighbouring atoms of two dimers in one row (Si–H and Si–H)", "note": "Its own record lists a doubt. In one of its states a bare dimer is flat, and the methods disagree on what that costs. The program warned of one of its states in rev-vdW-DF2 and RPBE.", "r²SCAN+rVV10": 2.36, "HSE06-D3(BJ)": 2.38, "rev-vdW-DF2": 2.3, "RPBE": 2.35}], "agreement": {"margin": 0.03, "all methods but RPBE": {"on_each_member's_sign": {"agree": 2, "disagree": 0}, "on_each_pair's_order": {"agree": 1, "disagree": 0}}, "all methods": {"on_each_member's_sign": {"agree": 2, "disagree": 0}, "on_each_pair's_order": {"agree": 0, "disagree": 1}}, "HSE06-D3(BJ) against r²SCAN+rVV10": {"on_each_member's_sign": {"agree": 2, "disagree": 0}, "on_each_pair's_order": {"agree": 1, "disagree": 0}, "mean_difference": -0.005, "mean_absolute_difference_as_percent_of_the_mean_size": 0.9, "mean_absolute_difference_in_changes_between_members_as_percent_of_their_mean_size": 8.9}, "rev-vdW-DF2 against r²SCAN+rVV10": {"on_each_member's_sign": {"agree": 2, "disagree": 0}, "on_each_pair's_order": {"agree": 1, "disagree": 0}, "mean_difference": -0.185, "mean_absolute_difference_as_percent_of_the_mean_size": 7.0, "mean_absolute_difference_in_changes_between_members_as_percent_of_their_mean_size": 44.6}, "RPBE against r²SCAN+rVV10": {"on_each_member's_sign": {"agree": 2, "disagree": 0}, "on_each_pair's_order": {"agree": 0, "disagree": 1}, "mean_difference": -0.325, "mean_absolute_difference_as_percent_of_the_mean_size": 12.3, "mean_absolute_difference_in_changes_between_members_as_percent_of_their_mean_size": 112.5}}}, {"quantity": "the reaction energy, in eV", "methods_and_checks": ["Plane-wave PAW DFT on slabs in the DFT code, with no zero-point terms. A learned potential proposed the structures, r²SCAN+rVV10 converged them, and any other method is a single point on those. This sort of step missed our check against measurements. Against 6 measured barriers to the desorption of H₂ from Si, Ge and diamond, and of HCl and HBr from Ge, with zero-point terms added and the lowest of our mechanisms for each, r²SCAN+rVV10 was off by 0.33 eV on average (15% of their mean size), and too high in 4. On the same structures the error was 0.34 eV (15%) in HSE06-D3(BJ), 0.43 eV (19%) in rev-vdW-DF2, 0.49 eV (21%) in RPBE. Of 8 differences over 0.3 eV between those cases, r²SCAN+rVV10 had the right sign in 8, and was off by 0.63 eV (39%) on average. Most of the references rest on desorption peaks with an assumed prefactor, and are uncertain by about 15%. The largest misses, on diamond, are each for one mechanism. RPBE has no dispersion term, so can put a state that dispersion binds, as it does a large adsorbed molecule, far too high. The methods' agreement is therefore also counted without it."], "members": [{"member": "Cl* + H* → HCl(g), at neighbouring atoms of two dimers in one row (Si–Cl and Si–H)", "note": "The program warned of one of its states in HSE06-D3(BJ).", "r²SCAN+rVV10": 2.92, "HSE06-D3(BJ)": 2.89, "rev-vdW-DF2": 2.61, "RPBE": 2.28}, {"member": "H* + H* → H₂(g), at neighbouring atoms of two dimers in one row (Si–H and Si–H)", "note": "Its own record lists a doubt. In one of its states a bare dimer is flat, and the methods disagree on what that costs. The program warned of one of its states in HSE06-D3(BJ).", "r²SCAN+rVV10": 2.04, "HSE06-D3(BJ)": 2.03, "rev-vdW-DF2": 1.72, "RPBE": 1.6}], "agreement": {"margin": 0.03, "all methods but RPBE": {"on_each_member's_sign": {"agree": 2, "disagree": 0}, "on_each_pair's_order": {"agree": 1, "disagree": 0}}, "all methods": {"on_each_member's_sign": {"agree": 2, "disagree": 0}, "on_each_pair's_order": {"agree": 1, "disagree": 0}}, "HSE06-D3(BJ) against r²SCAN+rVV10": {"on_each_member's_sign": {"agree": 2, "disagree": 0}, "on_each_pair's_order": {"agree": 1, "disagree": 0}, "mean_difference": -0.02, "mean_absolute_difference_as_percent_of_the_mean_size": 0.8, "mean_absolute_difference_in_changes_between_members_as_percent_of_their_mean_size": 2.3}, "rev-vdW-DF2 against r²SCAN+rVV10": {"on_each_member's_sign": {"agree": 2, "disagree": 0}, "on_each_pair's_order": {"agree": 1, "disagree": 0}, "mean_difference": -0.315, "mean_absolute_difference_as_percent_of_the_mean_size": 12.7, "mean_absolute_difference_in_changes_between_members_as_percent_of_their_mean_size": 1.1}, "RPBE against r²SCAN+rVV10": {"on_each_member's_sign": {"agree": 2, "disagree": 0}, "on_each_pair's_order": {"agree": 1, "disagree": 0}, "mean_difference": -0.54, "mean_absolute_difference_as_percent_of_the_mean_size": 21.8, "mean_absolute_difference_in_changes_between_members_as_percent_of_their_mean_size": 22.7}}}]}